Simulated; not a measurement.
{"formula": "CaGaIrO6", "space_group": "P-31c", "property": "orbital make-up of the electronic states", "method": {"name": "r²SCAN, with Löwdin's projections of the states", "program": "our DFT code", "known_error": "In our tests on 61 crystals, our DFT code and VASP agreed within 0.05 eV on a centre and 1 point on a share nine times in ten, but another choice of orbitals often changes a share by 10 to 60% of itself, and typically moves a centre by 0.1 eV, or by 0.3 for an early metal's d and 0.7 for a metal's p."}, "notes": ["Our DFT code projects the states on free atoms' orbitals, made orthogonal by Löwdin's method, and our own script averages over energy, so counts and shares are approximate.", "A shell's centre is the mean energy of the middle 80% of its filled states, over all its element's atoms, and its marks are the means around their 10% and 90% points. Its count includes its share of the bonds, so a formally empty shell has one too.", "What a shell has below the lowest energy that is counted, as in the 2s bands of N, O and F, is left out, so its count can be short.", "Energies are from the Fermi level, and states are counted down to −12 eV, or −17 for Ga 4s. A shell may have gaps between its marks, so its centre is a mean and needn't be a level. Weight in a distant band can pull a mark far out, and the centre too.", "Densities of states are of both spins, and are converged to about 5%, except beside narrow peaks and in dips. Those at the Fermi level are averaged over about 0.1 eV, so beside a steep edge they take in its tail.", "The rest of the states lies in shells that aren't named, such as most elements' outer s, or in no orbital, as between the atoms. Most metals' empty p shells aren't projected on, so their neighbours' counts and shares take in part of that weight.", "The empty d shell of Ca is projected on for the shares, and not for the counts.", "The d shell of Ca is wide enough to take in part of the neighbours' states, so its weight at the Fermi level can be too high.", "These states are calculated without spin–orbit coupling, which would split Ir 5d.", "The remaining notes are on the crystal's structure and ground state.", "Without a U, r²SCAN can turn an insulating oxide or halide with moments into a metal.", "The magnetic orders were compared without spin–orbit coupling, which is strong on Ir, and can change which is lowest.", "r²SCAN can give a metal moments that are too large, or that the real one lacks, and can choose the wrong order."], "caution": "The crystal's structure or ground state is in some doubt; see the notes after the results.", "structure": {"cell": {"a": 5.109, "c": 9.971}, "sites": [["Ca", "2b", 0, 0, 0], ["Ga", "2c", "1/3", "2/3", 0.25], ["Ir", "2d", "2/3", "1/3", 0.25], ["O", "12i", 0.0109, 0.373, 0.6447]], "relaxed_in": "r²SCAN", "starting_structure": "a calculated one from the Alexandria database"}, "values": {"filled_shells": {"Ga 4s": {"electrons_per_atom": 0.5, "centre_eV": -5.7, "lower_mark_eV": -7.3, "upper_mark_eV": -2.9}, "Ga 4p": {"electrons_per_atom": 0.6, "centre_eV": -4.31, "lower_mark_eV": -6.8, "upper_mark_eV": -1.7}, "Ir 5d": {"electrons_per_atom": 5.8, "centre_eV": -5.45, "lower_mark_eV": -7.0, "upper_mark_eV": -0.8}, "O 2p": {"electrons_per_atom": 4.9, "centre_eV": -2.92, "lower_mark_eV": -6.3, "upper_mark_eV": -1.0}}, "states_at_the_fermi_level_per_eV_per_atom": 0.38, "mean_states_per_eV_per_atom_in_ranges_from_the_fermi_level": {"−1.5 to 0 eV": 0.58, "−0.3 to 0 eV": 0.6, "0 to 0.3 eV": 0.34, "0 to 1.5 eV": 0.3}, "shares_at_the_fermi_level_percent": {"O 2p": 60, "Ir 5d": 35, "Ca 3d": 2, "Ga 4p": 1, "Ga 4s": 1, "the rest": 2}, "states_at_the_fermi_level_per_eV_per_atom_of_its_element": {"Ca 3d": 0.058, "Ga 4s": 0.018, "Ga 4p": 0.033, "Ir 5d": 1.19, "O 2p": 0.34}}, "ground_state": {"method": "r²SCAN", "program": "our DFT code", "energy_above_hull_meV_per_atom": 85, "magnetic_order": "antiferromagnetic"}, "notes_on_the_results": {"notes": ["Within 1.5 eV of the Fermi level the density of states, per eV and atom and averaged over about 0.1 eV, is highest (1.04) at −1.20 eV. It stays above half of that from −2.63 to −0.83 eV, which reaches beyond those 1.5 eV. Within 1.5 eV of the Fermi level it is lowest (0.000) at the upper end of that range.", "The remaining notes are on the crystal's structure and ground state.", "In its magnetic order, a distortion strains the crystal by up to 0.6% and shifts atoms by up to 0.03 Å, which is averaged out in the structure that is given."]}, "run_times": {"this_property": ["Our DFT code, r²SCAN single point with density of states, 2 runs (36 atoms, 112 k-points, 728-point k-mesh for the density of states, spin-polarised): 2.8 to 3.3 min each on 16 vCPUs (AMD EPYC).", "Of these, the runs added for the analysis of the shells (methods run: r²SCAN) used 53 vCPU-minutes.", "Of these, the runs added for the analysis of the Fermi level (methods run: r²SCAN) used 44 vCPU-minutes.", "A calculation may also rest on runs that weren't added for it."]}}